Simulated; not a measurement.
{"formula": "Ag6TeS2", "space_group": "C2/c", "property": "surface energy and band edges", "of": {"face": "(2 0 -1)", "termination": "Ag, with S at 0.77 Å beneath it as cut"}, "method": {"name": "r²SCAN on a slab", "program": "dft"}, "notes": ["The slab is bare and stoichiometric. A learned potential (PET-OMat) chose its cut and starting positions, from which r²SCAN relaxed it, with its middle held.", "The values leave out spin–orbit coupling.", "The remaining notes are on the crystal's structure and ground state.", "r²SCAN puts Cu's and Ag's filled d levels too high, so such a compound's gap is typically 0.6 to 1.1 eV too narrow, and can close."], "caution": "Some of these results are doubtful; see the notes after them.", "values": {"surface_energy_J_per_m2": null, "ionisation_energy_eV": null, "electron_affinity_eV": null}, "structure": {"cell": {"a": 14.929, "b": 7.002, "c": 9.158, "beta": 124.72}, "sites": [["Ag", "8f", 0.0924, 0.233, 0.1995], ["Ag", "8f", 0.1076, 0.461, 0.928], ["Ag", "8f", 0.1347, 0.1323, 0.5743], ["Te", "4e", 0, 0.929, 0.25], ["S", "8f", 0.1808, 0.4579, 0.7389]], "relaxed_in": "r²SCAN", "starting_structure": "a calculated one from the Alexandria database", "slab": {"atoms": 54, "thickness_A": 21.5, "surface_cell": {"a": 7.0, "b": 8.6, "gamma": 66.0}}}, "ground_state": {"method": "r²SCAN", "program": "dft", "energy_above_hull_meV_per_atom": 29, "magnetic_order": "none"}, "notes_on_the_results": {"notes": ["More than 3.5 Å below the face, neighbouring atoms move 0.8 Å against each other as the slab relaxes, so it may no longer be a piece of this crystal. So its figures are unreliable, and none is given as a value.", "The cut breaks 7.3 Ag–S (2.45 to 2.52 Å) and 3.6 Ag–Te (3.24 Å) bonds per nm², besides 7.3 Ag–Ag (3.01 to 3.07 Å) and 3.6 Ag–S (3.37 Å) contacts, for the two new faces together."], "on_the_method": {"known_error": "None applies, since it gives no value."}}, "run_times": {"this_property": ["The learned potential PET-OMat, first guess at the structure, which DFT may not use (18 atoms): 12 s on 4 vCPUs (Intel Xeon).", "The learned potential PET-OMat, screening and relaxations of candidate slabs, 4 runs (at most 128 atoms): from 2.1 min (1 face) to 9.3 min (15 faces) on 16 vCPUs, summing to 17 min.", "r²SCAN relaxation in a fixed cell, 7 runs (cell with vacuum): from 71 s (54 atoms, 12 k-points, 8 steps) to 5.6 min (54 atoms, 12 k-points, 9 steps) on 16 vCPUs, summing to 16 min.", "r²SCAN single point, 10 runs: from 14 s (18 atoms, 80 k-points) to 1.7 min (54 atoms, 12 k-points, cell with vacuum) on 16 vCPUs, summing to 7.5 min.", "r²SCAN single point with band energies, 2 runs (54 atoms, 16 k-points, bands at 20 k-points, cell with vacuum): 97 s to 3.0 min each on 16 vCPUs (Intel Xeon).", "r²SCAN single point with band energies, 2 runs (18 atoms, bands at 1 k-point): 34 s (45 k-points) and 36 s (48 k-points) on 4 vCPUs (Intel Xeon).", "HSE06 single point with band energies (18 atoms, 45 k-points, bands at 2 k-points): 98 s on 16 vCPUs (Intel Xeon).", "HSE06 single point (18 atoms, 45 k-points): 5.0 min on 16 vCPUs (Intel Xeon).", "Together these used 14 vCPU-hours.", "These runs were for 5 cuts of its faces together."]}}